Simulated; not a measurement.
{"formula": "C5H11IN2OS", "space_group": "P-1", "property": "orbital make-up of the electronic states", "method": {"name": "r²SCAN+rVV10, with Löwdin's projections of the states", "program": "our DFT code", "known_error": "In our tests on 61 crystals, our DFT code and VASP agreed within 0.05 eV on a centre and 1 point on a share nine times in ten, but another choice of orbitals often changes a share by 10 to 60% of itself, and typically moves a centre by 0.1 eV, or by 0.3 for an early metal's d and 0.7 for a metal's p."}, "notes": ["Our DFT code projects the states on free atoms' orbitals, made orthogonal by Löwdin's method, and our own script averages over energy, so counts and shares are approximate.", "A shell's centre is the mean energy of the middle 80% of its filled states, over all its element's atoms, and its marks are the means around their 10% and 90% points. Its count includes its share of the bonds, so a formally empty shell has one too.", "Energies are from the valence-band top, and states are counted down to −12 eV. A shell may have gaps between its marks, so its centre is a mean and needn't be a level. Weight in a distant band can pull a mark far out, and the centre too.", "The shares of the highest filled and the lowest empty state are means over any states that are degenerate with them. Those within 0.3 eV can differ, since a flatter band nearby can outweigh that state.", "The rest of the states lies in shells that aren't named, such as most elements' outer s, or in no orbital, as between the atoms.", "These states are calculated without spin–orbit coupling, which would split I 5p.", "The remaining notes are on the crystal's structure and ground state.", "In a crystal of molecules, the gap in r²SCAN+rVV10 was typically 35 to 45% narrower than by G₀W₀ in our tests."], "caution": "Some of these results are doubtful; see the notes after them.", "values": {"filled_shells": {"C 2p": {"electrons_per_atom": 2.8, "centre_eV": -5.48, "lower_mark_eV": -9.1, "upper_mark_eV": -2.0}, "H 1s": {"electrons_per_atom": 0.6, "centre_eV": -6.14, "lower_mark_eV": -9.3, "upper_mark_eV": -3.6}, "O 2p": {"electrons_per_atom": 5.0, "centre_eV": -4.53, "lower_mark_eV": -8.0, "upper_mark_eV": -2.2}, "N 2p": {"electrons_per_atom": 3.5, "centre_eV": -6.16, "lower_mark_eV": -10.3, "upper_mark_eV": -1.3}, "S 3p": {"electrons_per_atom": 3.7, "centre_eV": -3.88, "lower_mark_eV": -7.4, "upper_mark_eV": -1.3}, "I 5p": {"electrons_per_atom": 5.6, "centre_eV": -0.55, "lower_mark_eV": -0.8, "upper_mark_eV": -0.3}}, "shares_within_0.3_eV_of_the_valence_band_top_percent": {"C 2p": 37, "I 5p": 24, "N 2p": 23, "S 3p": 12, "H 1s": 3, "the rest": 1}, "shares_within_0.3_eV_of_the_conduction_band_bottom_percent": {"C 2p": 53, "N 2p": 19, "S 3p": 15, "H 1s": 3, "the rest": 10}, "shares_of_the_highest_filled_state_percent": {"C 2p": 44, "N 2p": 27, "S 3p": 13, "I 5p": 11, "H 1s": 3, "the rest": 1}, "shares_of_the_lowest_empty_state_percent": {"C 2p": 52, "N 2p": 19, "S 3p": 16, "H 1s": 2, "the rest": 11}}, "structure": {"cell": {"a": 7.274, "b": 8.585, "c": 8.257, "alpha": 114.15, "beta": 89.94, "gamma": 102.24}, "sites": [["C", "2i", -0.0033, 0.244, 0.4705], ["C", "2i", 0.0284, 0.0247, 0.7657], ["C", "2i", 0.133, 0.2048, 0.8852], ["C", "2i", 0.1488, 0.0567, 0.2246], ["C", "2i", 0.3047, 0.9649, 0.5807], ["H", "2i", 0.0425, 0.4796, 0.679], ["H", "2i", 0.0416, 0.2668, 0.9844], ["H", "2i", 0.1775, 0.2859, 0.8125], ["H", "2i", 0.1893, 0.6466, 0.3481], ["H", "2i", 0.2458, 0.0034, 0.1294], ["H", "2i", 0.2603, 0.2027, 0.9542], ["H", "2i", 0.3008, 0.9402, 0.4401], ["H", "2i", 0.3652, 0.1031, 0.6618], ["H", "2i", 0.3817, 0.6384, 0.1221], ["H", "2i", 0.3902, 0.8854, 0.606], ["H", "2i", 0.4592, 0.543, 0.222], ["O", "2i", 0.397, 0.6381, 0.2394], ["N", "2i", 0.0571, 0.6325, 0.3931], ["N", "2i", 0.113, 0.9169, 0.624], ["S", "2i", 0.2148, 0.2695, 0.3893], ["I", "2i", 0.3528, 0.6955, 0.8432]], "relaxed_in": "r²SCAN+rVV10", "starting_structure": "a measured one from the Crystallography Open Database"}, "ground_state": {"method": "r²SCAN+rVV10", "program": "our DFT code", "energy_above_hull_meV_per_atom": 135, "magnetic_order": "none"}, "notes_on_the_results": {"notes": ["What a shell has below the lowest energy that is counted, as in the 2s bands of N, O and F, is left out, so its count can be short. That limit may run through a band here, so the marks and centres of N 2p may depend on it."]}, "run_times": {"this_property": ["Our DFT code, r²SCAN+rVV10 single point with density of states (42 atoms, 4×4×4 k-mesh, 8×8×8 k-mesh for the density of states): 86 s on 16 vCPUs (AMD EPYC)."]}}